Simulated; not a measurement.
{"formula": "C7H13IO5", "space_group": "C2", "property": "relaxed structure and formation energy", "method": {"name": "r²SCAN+rVV10", "program": "dft", "known_error": "On molecular and organic crystals with hydrogen in our tests, none with a Hubbard U, it put 14 formation energies 0.1 eV per atom below their measured enthalpies, and made volumes 5% too small, on average. Its competing phases and elements may have used any of our builds. Put on one zero, their energies agreed within 0.13 meV per atom in nine of ten, but about one magnetic run in fifty ended in another state."}, "notes": ["The values with spin–orbit coupling rest on a further run, with no atom moved. All the others leave it out.", "The hull is built from a list of measured and predicted phases of these elements, in the same method. Most of those were relaxed by a learned potential and then loosely by DFT, which in a few left the potential's cell as it was.", "The formation energy leaves out zero-point energy, which matters with so much hydrogen.", "The cohesive energy is relative to free atoms, and not to free molecules.", "An organic compound can lie far above the hull and still keep, since its bonds change only over high barriers.", "The groups are judged by their atoms' distances, and leave out bonds to metals.", "A label such as C1 counts that element's sites, in the structure's order.", "The formation energy is relative to graphite, H₂ molecules, O₂ molecules and solid I₂.", "Our list of phases has no other structure of this formula, so none was compared.", "In a crystal of molecules, the gap in r²SCAN+rVV10 was typically 35 to 45% narrower than by G₀W₀ in our tests."], "structure": {"cell": {"a": 16.471, "b": 4.451, "c": 15.262, "beta": 119.01}, "sites": [["C", "4c", 0.0124, 0, 0.3141], ["C", "4c", 0.024, 0.1398, 0.2312], ["C", "4c", 0.0678, 0.9767, 0.685], ["C", "4c", 0.0633, 0.3253, 0.8366], ["C", "4c", 0.1481, 0.1311, 0.8651], ["C", "4c", 0.1574, 0.0867, 0.7715], ["C", "4c", 0.224, 0.3497, 0.6867], ["H", "4c", 0.0245, 0.6181, 0.9013], ["H", "4c", 0.0774, 1.0035, 0.1466], ["H", "4c", 0.0712, 0.8725, 0.6226], ["H", "4c", 0.0654, 0.5163, 0.7926], ["H", "4c", 0.0833, 0.2946, 0.2634], ["H", "4c", 0.111, 0.2383, 0.0383], ["H", "4c", 0.1377, 0.9127, 0.8911], ["H", "4c", 0.173, 0.2798, 0.6108], ["H", "4c", 0.1903, 0.0138, 0.1063], ["H", "4c", 0.2125, 0.9225, 0.7872], ["H", "4c", 0.2174, 0.6928, 0.2829], ["H", "4c", 0.2359, 0.6001, 0.0108], ["H", "4c", 0.2497, 0.573, 0.6834], ["O", "4c", 0.0408, 0.9135, 0.1764], ["O", "4c", 0.0605, 0.4308, 0.9224], ["O", "4c", 0.1422, 0.144, 0.1045], ["O", "4c", 0.1843, 0.3709, 0.7507], ["O", "4c", 0.2305, 0.2636, 0.9424], ["I", "4c", 0.1336, 0.8089, 0.4328]], "relaxed_in": "r²SCAN+rVV10", "before_relaxation": {"source": "a measured one from the Crystallography Open Database", "space_group": "C2", "cell": {"a": 16.815, "b": 4.565, "c": 15.701, "beta": 120.59}, "sites": [["C", "4c", 0.0115, 0, 0.3131], ["C", "4c", 0.02, 0.1403, 0.231], ["C", "4c", 0.0666, 0.9723, 0.6867], ["C", "4c", 0.0676, 0.3195, 0.8353], ["C", "4c", 0.151, 0.1259, 0.8639], ["C", "4c", 0.158, 0.0777, 0.7719], ["C", "4c", 0.2189, 0.3258, 0.6842], ["H", "4c", 0.0397, 0.5766, 0.911], ["H", "4c", 0.0586, 0.9912, 0.1483], ["H", "4c", 0.0651, 0.8833, 0.6322], ["H", "4c", 0.0697, 0.4884, 0.7986], ["H", "4c", 0.0733, 0.2746, 0.2598], ["H", "4c", 0.112, 0.2033, 0.0473], ["H", "4c", 0.1414, 0.9339, 0.8869], ["H", "4c", 0.1687, 0.2707, 0.6203], ["H", "4c", 0.1738, 0.0086, 0.1014], ["H", "4c", 0.206, 0.9305, 0.7867], ["H", "4c", 0.2332, 0.6806, 0.2922], ["H", "4c", 0.2356, 0.628, 0.0206], ["H", "4c", 0.2427, 0.5117, 0.6796], ["O", "4c", 0.0343, 0.9156, 0.177], ["O", "4c", 0.0685, 0.4223, 0.9213], ["O", "4c", 0.1338, 0.1141, 0.1002], ["O", "4c", 0.185, 0.3515, 0.7501], ["O", "4c", 0.2343, 0.2568, 0.9408], ["I", "4c", 0.1342, 0.8189, 0.4302]]}}, "values": {"formation_energy_eV_per_atom": -0.439, "energy_above_hull_meV_per_atom": 223, "cohesive_energy_eV_per_atom": 4.29, "band_gap_eV": 4.03, "gap_is_direct": false, "least_direct_gap_eV": 4.14, "density_g_per_cm3": 2.06, "volume_Å3_per_atom": 9.41, "magnetic_order": "none", "formation_energy_with_spin_orbit_eV_per_atom": -0.438, "band_gap_with_spin_orbit_eV": 3.93, "least_direct_gap_with_spin_orbit_eV": 4.04, "covalent_groups_of_non_metals_per_formula_unit": {"C7H11IO4": 1, "H2O": 1}, "dimensions_of_bonding": 0, "is_polar": true, "nearest_neighbours_Å": {"H–O": 0.97, "C–H": 1.08, "C–C": 1.33, "C–O": 1.41, "C–I": 2.12}, "neighbours": {"C1": "2 C at 1.33 and 1.50 Å (125° apart) and 1 I at 2.12 Å", "C2, C4, C5 and C6": "1 H at 1.09 to 1.10 Å, 1 O at 1.41 to 1.43 Å and 2 C at 1.50 to 1.54 Å", "C3": "1 H at 1.08 Å and 2 C at 1.33 and 1.51 Å (C–C–C 121°)", "C7": "3 H (1 at 1.09 and 2 at 1.10 Å) and 1 O at 1.42 Å", "H1 and H2": "1 O at 0.98 to 1.00 Å, facing 1 O at 1.62 to 1.75 Å (O–H···O 159 to 176°)", "H3, H4, H5, H7, H8, H10, H11 and H13": "1 C at 1.08 to 1.10 Å", "H6 and H12": "1 O at 0.98 Å, facing 1 O at 1.77 to 1.80 Å (O–H···O 153 to 176°)", "H9": "1 O at 0.97 Å, facing 1 O at 2.11 Å (O–H···O 160°)", "O1, O2 and O5": "1 H at 0.98 to 1.00 Å and 1 C at 1.41 to 1.42 Å", "O3": "2 H at 0.97 and 0.98 Å (107° apart)", "O4": "2 C at 1.42 and 1.43 Å (113° apart)", "I": "1 C at 2.12 Å"}, "lowest_mixture_of_other_formulas": [{"formula": "(H3O)I·3H2O", "space_group": "P2_1", "share_of_atoms": 0.538, "formation_energy_eV_per_atom": -0.954, "structure_is_by_analogy": true}, {"formula": "C", "share_of_atoms": 0.25}, {"formula": "H2O", "space_group": "R-3", "share_of_atoms": 0.115, "formation_energy_eV_per_atom": -1.067, "structure_is_from": "the Materials Project"}, {"formula": "CH4", "space_group": "I-43m", "share_of_atoms": 0.096, "formation_energy_eV_per_atom": -0.258, "structure_is_from": "the Materials Project"}], "energy_above_that_mixture_meV_per_atom": 223}, "measured": ["Measured at 200 K: a = 16.815 Å, b = 4.565 Å, c = 15.701 Å and β = 120.59° (The Journal of organic chemistry, 2017; COD 4032221). The relaxed volume is 5.7% smaller. In the measured cell, the relaxed fractional coordinates put every atom but H within 0.16 Å of its measured place, and every H within 0.34 Å. A measured place of H is often rough, above all where it was found with X-rays, which hardly see H and put it too near the atom that it is bonded to."], "notes_on_the_results": {"notes": ["DFT reaches this structure both by itself and after a learned potential has taken the relaxation's first steps. No distortion of lower symmetry was looked for, except any that an order of spins or orbitals brings, so the crystal may be unstable against one.", "Its volume ends 6% smaller than in the measured structure from which it began. The calculation leaves out thermal and zero-point expansion.", "The strongest bonds, judged by their lengths, form separate C₇H₁₁O₄I and H₂O groups, and the shortest contact between those is H–O at 1.62 Å. Between atoms other than H it is O–O at 2.61 Å.", "No moments survive from a start with parallel spins.", "The band gap is indirect, from the zone-boundary point k = (0, 0, 0.5) to a point near k = (1, 0.44, −0.5). The least direct gap lies at Γ. Here k is in the reciprocal axes of the conventional cell."]}, "run_times": {"relaxation_and_ground_state": ["The learned potential PET-MAD, first guess at the structure, which DFT may not use (52 atoms): 44 s on 4 vCPUs (AMD EPYC).", "r²SCAN+rVV10 single point, 3 runs (52 atoms): from 9 s (24 k-points) to 25 s (20 k-points, spin-polarised) on 16 vCPUs, summing to 49 s.", "r²SCAN+rVV10 relaxation, 3 runs (52 atoms): from 26 s (24 k-points, 11 steps) to 51 s (20 k-points, 12 steps) on 16 vCPUs, summing to 1.9 min.", "r²SCAN+rVV10 single point with band energies, 3 runs (52 atoms, 20 k-points): from 13 s (bands at 11 k-points) to 39 s (bands at 63 k-points) on 16 vCPUs (AMD EPYC), summing to 66 s.", "r²SCAN+rVV10+SOC single point with band energies (52 atoms, 24 k-points, bands at 12 k-points): 26 s on 16 vCPUs (AMD EPYC).", "Together these used 71 vCPU-minutes."]}}